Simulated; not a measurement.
{"formula": "YMo2Ga4", "space_group": "I4/mmm", "property": "orbital make-up of the electronic states", "method": {"name": "r²SCAN, with Löwdin's projections of the states", "program": "our DFT code", "known_error": "In our tests on 61 crystals, our DFT code and VASP agreed within 0.05 eV on a centre and 1 point on a share nine times in ten, but another choice of orbitals often changes a share by 10 to 60% of itself, and typically moves a centre by 0.1 eV, or by 0.3 for an early metal's d and 0.7 for a metal's p."}, "notes": ["Our DFT code projects the states on free atoms' orbitals, made orthogonal by Löwdin's method, and our own script averages over energy, so counts and shares are approximate.", "A shell's centre is the mean energy of the middle 80% of its filled states, over all its element's atoms, and its marks are the means around their 10% and 90% points. Its count includes its share of the bonds, so a formally empty shell has one too.", "Energies are from the Fermi level, and states are counted down to −17 eV. A shell may have gaps between its marks, so its centre is a mean and needn't be a level. Weight in a distant band can pull a mark far out, and the centre too.", "Densities of states are of both spins, and are converged to about 5%, except beside narrow peaks and in dips. Those at the Fermi level are averaged over about 0.1 eV, so beside a steep edge they take in its tail.", "The rest of the states lies in shells that aren't named, such as most elements' outer s, or in no orbital, as between the atoms. Most metals' empty p shells aren't projected on, so their neighbours' counts and shares take in part of that weight.", "The d shell of Y is wide enough to take in part of the neighbours' states, so its weight in the filled states and at the Fermi level can be too high."], "values": {"filled_shells": {"Y 4d": {"electrons_per_atom": 2.2, "centre_eV": -2.85, "lower_mark_eV": -7.6, "upper_mark_eV": -0.7}, "Mo 4d": {"electrons_per_atom": 5.4, "centre_eV": -2.43, "lower_mark_eV": -5.4, "upper_mark_eV": -0.7}, "Ga 4s": {"electrons_per_atom": 1.0, "centre_eV": -7.46, "lower_mark_eV": -10.0, "upper_mark_eV": -3.4}, "Ga 4p": {"electrons_per_atom": 2.1, "centre_eV": -3.71, "lower_mark_eV": -8.1, "upper_mark_eV": -1.3}}, "states_at_the_fermi_level_per_eV_per_atom": 0.45, "mean_states_per_eV_per_atom_in_ranges_from_the_fermi_level": {"−1.5 to 0 eV": 0.49, "−0.3 to 0 eV": 0.37, "0 to 0.3 eV": 0.48, "0 to 1.5 eV": 0.53}, "shares_at_the_fermi_level_percent": {"Mo 4d": 66, "Ga 4p": 14, "Y 4d": 13, "Ga 4s": 3, "the rest": 4}, "states_at_the_fermi_level_per_eV_per_atom_of_its_element": {"Y 4d": 0.4, "Mo 4d": 1.03, "Ga 4s": 0.025, "Ga 4p": 0.11}}, "structure": {"cell": {"a": 6.611, "c": 5.373}, "sites": [["Y", "2a", 0, 0, 0], ["Mo", "4d", 0, 0.5, 0.25], ["Ga", "8h", 0.3068, 0.3068, 0]], "relaxed_in": "r²SCAN", "starting_structure": "a calculated one, made by putting other elements into a structure from the Materials Project or the Crystallography Open Database and relaxing it with the learned potential PET-OMat"}, "ground_state": {"method": "r²SCAN", "program": "our DFT code", "energy_above_hull_meV_per_atom": 32, "magnetic_order": "none"}, "notes_on_the_results": {"notes": ["Within 1.5 eV of the Fermi level the density of states, per eV and atom and averaged over about 0.1 eV, is highest (1.05) at −1.20 eV. Within 1.5 eV of the Fermi level it is lowest (0.29) at +0.50 eV."]}, "run_times": {"this_property": ["Our DFT code, r²SCAN single point with density of states (7 atoms, 9×9×9 k-mesh, 16×16×16 k-mesh for the density of states): 15 s on 16 vCPUs (AMD EPYC)."]}}